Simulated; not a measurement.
{"formula": "RbK2NaI4", "space_group": "P2/m", "property": "relaxed structure and formation energy", "method": {"name": "r²SCAN+rVV10", "program": "our DFT code"}, "notes": ["A learned potential took the relaxation's first steps, and DFT finished it. No distortion of lower symmetry was looked for, except any that an order of spins or orbitals brings, so the crystal may be unstable against one.", "The values with spin–orbit coupling rest on a further run, with no atom moved. All the others leave it out. In our tests on six compounds, our DFT code and VASP differed by 0.01 eV per atom on average in the coupling's effect on the formation energy.", "The hull is built from a list of measured and predicted phases of these elements, in the same method. Most of those were relaxed by a learned potential and then loosely by DFT, which in a few left the potential's cell as it was.", "A label such as K1 counts that element's sites, in the structure's order.", "The formation energy is relative to bcc Rb, bcc K, bcc Na and solid I₂.", "Our list of phases has no other structure of this formula, so none was compared.", "The gap of a halide in r²SCAN+rVV10 is typically 25 to 35% too narrow, by our tests.", "With spin–orbit coupling a gap in r²SCAN+rVV10 is usually too narrow, so it needn't be nearer the real one than the gap without."], "structure": {"cell": {"a": 8.493, "b": 4.904, "c": 8.552, "beta": 109.3}, "sites": [["Rb", "1a", 0, 0, 0], ["K", "1e", 0.5, 0.5, 0], ["K", "1g", 0.5, 0, 0.5], ["Na", "1f", 0, 0.5, 0.5], ["I", "2m", 0.238, 0, 0.7304], ["I", "2n", 0.2489, 0.5, 0.2675]], "relaxed_in": "r²SCAN+rVV10", "before_relaxation": {"source": "a calculated one from the Alexandria database", "space_group": "P2/m", "cell": {"a": 8.686, "b": 5.011, "c": 8.726, "beta": 109.3}, "sites": [["Rb", "1a", 0, 0, 0], ["K", "1e", 0.5, 0.5, 0], ["K", "1g", 0.5, 0, 0.5], ["Na", "1f", 0, 0.5, 0.5], ["I", "2m", 0.2387, 0, 0.7314], ["I", "2n", 0.2478, 0.5, 0.2673]]}}, "values": {"formation_energy_eV_per_atom": -1.62, "energy_above_hull_meV_per_atom": 22, "cohesive_energy_eV_per_atom": 2.82, "band_gap_eV": 4.33, "gap_is_direct": true, "least_direct_gap_eV": 4.33, "density_g_per_cm3": 3.43, "volume_Å3_per_atom": 42.02, "magnetic_order": "none", "formation_energy_with_spin_orbit_eV_per_atom": -1.605, "band_gap_with_spin_orbit_eV": 4.01, "least_direct_gap_with_spin_orbit_eV": 4.01, "dimensions_of_bonding": 3, "is_polar": false, "nearest_neighbours_Å": {"Na–I": 3.35, "K–I": 3.42, "Rb–I": 3.53}, "neighbours": {"Rb": "6 I (2 at 3.53 and 4 at 3.54 Å) [RbI₆ octahedron, angles 86 to 94°]", "K1": "6 I (4 at 3.59 and 2 at 3.61 Å) [KI₆ octahedron, angles 86 to 94°]", "K2": "6 I at 3.42 Å [KI₆ octahedron, angles 86 to 94°]", "Na": "6 I (2 at 3.35 and 4 at 3.37 Å) [NaI₆ octahedron, angles 87 to 93°]", "I1": "2 Na at 3.37 Å, 3 K (1 at 3.42 and 2 at 3.59 Å) and 1 Rb at 3.53 Å", "I2": "1 Na at 3.35 Å, 3 K (2 at 3.42 and 1 at 3.61 Å) and 2 Rb at 3.54 Å"}, "lowest_mixture_of_other_formulas": [{"formula": "KI", "space_group": "Fm-3m", "share_of_atoms": 0.5, "formation_energy_eV_per_atom": -1.693, "structure_is_from": "the Materials Project"}, {"formula": "NaI", "space_group": "Fm-3m", "share_of_atoms": 0.25, "formation_energy_eV_per_atom": -1.472, "structure_is_from": "the Materials Project"}, {"formula": "RbI", "space_group": "Fm-3m", "share_of_atoms": 0.25, "formation_energy_eV_per_atom": -1.71, "structure_is_from": "the Materials Project"}], "energy_above_that_mixture_meV_per_atom": 22}, "notes_on_the_results": {"notes": ["Through its 6 I, Na shares edges with 2 Na. That count leaves out Rb and K.", "No moments survive from a start with parallel spins.", "The band gap is direct, at Γ."], "on_the_method": {"known_error": "On compounds with a large volume per atom in our tests, it missed measured formation enthalpies by 0.06 eV per atom and volumes by 1.7% on average. Its competing phases and elements may have used any of our builds. Put on one zero, their energies agreed within 0.13 meV per atom in nine of ten, but about one magnetic run in fifty ended in another state."}}, "run_times": {"relaxation_and_ground_state": ["The learned potential PET-MAD, first guess at the structure, which DFT may not use (8 atoms): 11 s on 4 vCPUs (AMD EPYC).", "Our DFT code, r²SCAN+rVV10 single point, 2 runs (8 atoms): 14 s (16 k-points) and 20 s (32 k-points, spin-polarised) on 4 vCPUs (Intel Xeon).", "Our DFT code, r²SCAN+rVV10 relaxation, 2 runs (8 atoms): 8 s (32 k-points, 5 steps) and 14 s (120 k-points, 2 steps) on 16 vCPUs (Intel Xeon).", "Our DFT code, r²SCAN+rVV10 single point with band energies (8 atoms, 32 k-points, bands at 68 k-points): 9 s on 16 vCPUs (Intel Xeon).", "Our DFT code, r²SCAN+rVV10 single point with band energies (8 atoms, 32 k-points, bands at 5 k-points): 9 s on 4 vCPUs (Intel Xeon).", "Our DFT code, r²SCAN+rVV10+SOC single point with band energies, 2 runs (8 atoms, 16 k-points): 9 s (bands at 11 k-points) and 11 s (with a search for the band edges over many further k-points) on 16 vCPUs (Intel Xeon).", "Together these used 17 vCPU-minutes."]}}